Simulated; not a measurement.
{"formula": "Cs2RbV3F12", "space_group": "P-1", "property": "electric field gradients and quadrupole couplings", "method": {"name": "r²SCAN+U (U = 1 eV on V)", "program": "dft", "known_error": "In our tests on 74 crystals, none a known magnet or with a U, 83 quadrupole couplings lay typically 10% from the measured ones, but small ones can be far off, and in four salts with nearly degenerate d orbitals Fe's Mössbauer splittings were mostly 1.6 to 3 times too large."}, "notes": ["The gradients are for atoms at rest. Vzz is the tensor's principal value of largest size. A coupling is the size of eQVzz/h, for the isotope's tabulated quadrupole moment Q (Stone, IAEA, INDC(NDS)-0833, 2021). A site's number counts its element's sites in the structure's order.", "The gradients are those of the magnetic state, whose order, uneven filling of the orbitals or slight distortion can give a site a gradient or an asymmetry that the structure's symmetry forbids. Where it makes a site's atoms differ, the largest is given. An NQR line leaves out the hyperfine field of that order, which would split it.", "The remaining notes are on the crystal's structure and ground state.", "The crystal's structure is within 0.1 Å of space group C2/m.", "In our tests on five chlorides and bromides, the gap in r²SCAN with a U was up to 1.5 eV too narrow. We have tested no fluoride, whose gap may be several eV too narrow.", "r²SCAN+U can choose the wrong magnetic order, or give one to a crystal that really has none.", "With a U, an order of the d orbitals can distort a crystal far more than it really does."], "caution": "Some of these results are doubtful; see the notes after them.", "values": {"sites": {"Cs": {"Vzz_1e21_V_per_m2": -3.25, "asymmetry": 0.5, "isotope": "133Cs", "quadrupole_coupling_size_MHz": 0.269, "highest_NQR_line_MHz": 0.056}, "Rb": {"Vzz_1e21_V_per_m2": -5.02, "asymmetry": 0.11, "isotope": "87Rb", "quadrupole_coupling_size_MHz": 16.2, "highest_NQR_line_MHz": 8.12}, "V1": {"Vzz_1e21_V_per_m2": 8.17, "asymmetry": 0.53, "Vzz_axis": "towards a neighbouring F", "isotope": "51V", "quadrupole_coupling_size_MHz": 10.3, "highest_NQR_line_MHz": 2.14}, "V2": {"Vzz_1e21_V_per_m2": 7.81, "asymmetry": 0.82, "Vzz_axis": "towards a neighbouring F", "isotope": "51V", "quadrupole_coupling_size_MHz": 9.81, "highest_NQR_line_MHz": 1.95}, "V3": {"Vzz_1e21_V_per_m2": 7.08, "asymmetry": 0.79, "Vzz_axis": "towards a neighbouring F", "isotope": "51V", "quadrupole_coupling_size_MHz": 8.91, "highest_NQR_line_MHz": 1.78}, "F1": {"Vzz_1e21_V_per_m2": 5.63, "asymmetry": 0.79}, "F2": {"Vzz_1e21_V_per_m2": 5.59, "asymmetry": 0.73}, "F3": {"Vzz_1e21_V_per_m2": 5.44, "asymmetry": 0.86}, "F4": {"Vzz_1e21_V_per_m2": 8.45, "asymmetry": 0.26}, "F5": {"Vzz_1e21_V_per_m2": 8.4, "asymmetry": 0.16}, "F6": {"Vzz_1e21_V_per_m2": 8.66, "asymmetry": 0.15}}}, "structure": {"cell": {"a": 7.452, "b": 7.494, "c": 7.495, "alpha": 60.28, "beta": 62.68, "gamma": 62.72}, "sites": [["Cs", "2i", 0.1518, 0.6327, 0.6281], ["Rb", "1a", 0, 0, 0], ["V", "1d", 0.5, 0, 0], ["V", "1e", 0.5, 0.5, 0], ["V", "1f", 0.5, 0, 0.5], ["F", "2i", 0.2077, 0.0528, 0.5698], ["F", "2i", 0.208, 0.5693, 0.0521], ["F", "2i", 0.2128, 0.1164, 0.1272], ["F", "2i", 0.4375, 0.1024, 0.7328], ["F", "2i", 0.4401, 0.7218, 0.1016], ["F", "2i", 0.4749, 0.2974, 0.3074]], "relaxed_in": "r²SCAN+U (U = 1 eV on V)", "starting_structure": "a calculated one from the Alexandria database"}, "ground_state": {"method": "r²SCAN+U", "program": "dft", "energy_above_hull_meV_per_atom": 0, "magnetic_order": "ferromagnetic", "kind_of_order_is_decided_in_this_method": false}, "notes_on_the_results": {"notes": ["By Löwdin's projections, V1's d orbitals hold 3.10 electrons, and dxy + dx²−y² − (dxz + dyz)/2 − dz² is +0.42, with z along the axis of Vzz; V2's d orbitals hold 3.09 electrons, and dxy + dx²−y² − (dxz + dyz)/2 − dz² is +0.42, with z along the axis of Vzz; V3's d orbitals hold 3.09 electrons, and dxy + dx²−y² − (dxz + dyz)/2 − dz² is +0.41, with z along the axis of Vzz. These counts move charge from anions to cations, so they compare only between sites with like neighbours, and to about 0.03 electron. A positive imbalance makes Vzz more positive, but uneven p orbitals, which aren't counted, often outweigh it.", "Where the asymmetry is near 1, Vzz's sign and axis say little.", "The remaining notes are on the crystal's structure and ground state.", "The crystal's relaxation moved far from the starting structure.", "The crystal's relaxation began in space group R-3m with 18 atoms in the primitive cell, and didn't keep that symmetry.", "The magnetic order is undecided, since an order that lay near or below parallel spins in rougher runs has no final run on this structure.", "The electrons with a U may settle in several states, and this is the lowest that a search found in this cell."]}, "run_times": {"this_property": ["r²SCAN+U single point with electric field gradients (18 atoms, 256 k-points, spin-polarised): 61 s on 16 vCPUs (AMD EPYC).", "r²SCAN+U single point (18 atoms, 256 k-points, spin-polarised): 2.6 min on 16 vCPUs (Intel Xeon).", "Together these used 58 vCPU-minutes."]}}